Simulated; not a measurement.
{"formula": "KNbO2F2", "space_group": "P2_1/m", "property": "refractive index and optical absorption", "method": {"name": "r²SCAN by independent particles, moved to HSE06's gap, without excitons, local fields, phonons or spin–orbit coupling", "program": "dft", "known_error": "In our tests on 54 crystals with direct gaps over 1.2 eV, it missed the refractive index measured below the gap by 3% on average, while Abbe numbers were about a quarter too high, and absorption near the edge was often only half the measured."}, "notes": ["The onsets share the error of HSE06's gap. In our tests on 35 oxides of early transition metals to which it gave over 4 eV, HSE06's gap was always wider than the measured one, mostly an edge of absorption, by 1.0 eV on average.", "Coordinates of k are in the reciprocal axes of the conventional cell.", "The remaining notes are on the crystal's structure and ground state.", "In a wide-gap oxide of Ti, V, Nb, Ta, Mo or W, the gap in r²SCAN is typically 0 to 15% below the measured edge of absorption, by our tests."], "values": {"refractive_index_at_long_wavelengths": 1.77, "electronic_permittivity": 3.13, "refractive_index_at_589_nm": 1.81, "refractive_index_at_589_nm_by_polarisation": {"at 30° from c": 1.7, "along b": 1.82, "at 16° from a": 1.9}, "birefringence_at_long_wavelengths": 0.174, "birefringence_at_589_nm": 0.195, "abbe_number": 28, "onset_of_direct_absorption_at_1_per_μm_eV": 4.86, "onset_above_band_gap_eV": 0.58, "onset_of_direct_absorption_at_10_per_μm_eV": 4.92, "direct_absorption_at_589_nm_per_μm": 0, "efficiency_of_an_ideal_solar_cell_0.5_μm_thick_by_direct_absorption_percent": 0.0}, "structure": {"cell": {"a": 4.011, "b": 5.913, "c": 8.15, "beta": 103.77}, "sites": [["K", "2e", 0.3317, 0.25, 0.6476], ["Nb", "2e", 0.0216, 0.25, 0.1529], ["O", "2a", 0, 0, 0], ["O", "2e", 0.5813, 0.25, 0.1689], ["F", "4f", 0.1699, 0.031, 0.3458]], "relaxed_in": "r²SCAN", "starting_structure": "a guess, made by putting other elements into another crystal's structure, and relaxing or resizing it with learned potentials"}, "ground_state": {"method": "r²SCAN", "program": "dft", "energy_above_hull_meV_per_atom": 0, "magnetic_order": "none"}, "notes_on_the_results": {"notes": ["Every transition is moved up by 1.05 eV, which makes the least direct gap 4.37 eV, as in HSE06. The band gap in HSE06 is 4.28 eV, and without phonons nothing is absorbed between the two.", "The transition across r²SCAN's least direct gap, at the zone-boundary point k = (0.5, 0, 0), is forbidden or nearly so: its Kane energy 2|p|²/m is under 0.01 eV. The first transition at that point whose mean Kane energy is 1 eV or more lies 0.72 eV higher.", "Direct absorption that is under 1 per μm, but can still matter in a thick piece, begins at the least direct gap of 4.37 eV.", "Some polarisation reaches 1 per μm at 4.77 eV, and at 5.52 eV all of them do, a spread of 0.75 eV. The first polarisation lies along b and the last at 29° from c, 90° apart.", "Up to 11 eV, the mean ε₂, smoothed by 0.1 eV, has 6 peaks, of which the lowest in energy and the most prominent are 1.7 at 5.1 eV, 4.4 at 5.8 eV, 3.7 at 6.5 eV and 4.3 at 10.6 eV.", "The remaining notes are on the crystal's structure and ground state.", "The crystal's relaxation began in space group P2_1/c with 24 atoms in the primitive cell, and ended within 0.03 Å of the higher symmetry of space group P2_1/m."]}, "run_times": {"this_property": ["HSE06 single point with band energies (12 atoms, 36 k-points, bands at 8 k-points): 18 s on 16 vCPUs (Intel Xeon).", "r²SCAN single point with independent-particle optics (12 atoms, 96 k-points, 98 bands, k·p interpolation between the k-points): 78 s on 4 vCPUs (Intel Xeon).", "r²SCAN single point with independent-particle optics (12 atoms, 96 k-points, 1 k-point for the optics, 31 empty bands): 29 s on 4 vCPUs (Intel Xeon).", "Together these used 12 vCPU-minutes."]}}